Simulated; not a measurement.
{"capacitor": "A film of polar (Pca2₁) Hf₀.₅Zr₀.₅O₂ (111), 6 cation planes thick, at the polar bulk's lattice, between Ru(0001) electrodes, with Y in place of all the outermost cations and 1/2 O removed for each outermost cation at the top face", "model": "It's a periodic stack at 0 K, which starts as one domain with abrupt, coherent interfaces, though the search may move their outermost anions. One slab of the electrode joins the film's top to the next image's bottom, which shorts the capacitor. The cell's area is 45.3 Å², each plane has 4 of the film's cations, and the electrodes are strained onto it. The alloy is one ordered arrangement, with the same composition in every layer, so its gap can differ from a random alloy's. Unless a change is named, the film starts stoichiometric, with each face ending in a whole plane of O, one for each outermost cation. Its polar axis is at about 55° to its normal. Polarisation is counted from the cubic fluorite's, with every O kept between its two planes of cations.", "method": "Plane-wave PAW DFT in VASP 6.6.1 at 520 eV, with 4 irreducible k-points, Gaussian smearing of 0.15 eV and no spin. For each face the learned potential PET-MAD proposed structures, from a basin-hopping search of the registry and the outermost atoms' places, at one orientation of the electrode. Where it found several low ones, they were ranked by three DFT steps each, in a film of 4 cation planes whose middle was held as in the bulk. The whole stack's atoms and its third cell vector were then relaxed in r²SCAN+rVV10, with PET-MAD proposing the steps. Every other method is a single point on that structure. A barrier is the distance from the Fermi level to the film's band edge, extrapolated to its outermost cations along the straight line of the electrostatic potential at its middle's atoms, whose slope is the field. In a polar (001) fluorite that line is fitted with a tail from each face, which falls to 31% a plane, so its field is the one that the middle would have without the faces' distortions. r²SCAN+rVV10's edges are those of a crystal that repeats the film's middle, on a Γ-centred mesh and without spin–orbit coupling. Each other method's edges are those, moved by its difference from r²SCAN+rVV10 in the bulk. r²SCAN+rVV10, PBEsol, LDA and RPBE, whose gaps are too small, are each self-consistent in the whole stack. The values with HSE06's edges keep r²SCAN+rVV10's potential and Fermi level in the stack. The polarisation is the Berry phase of the crystal that repeats the middle, and the displacement field adds the electrons' response to the film's field, by PBEsol's optical permittivity. A layer's offset is null where it lacks a fifth or more of the bulk's anions. A contact is a pair within 1.2 times the sum of its covalent radii, and isn't a bond where anions lie between two metals.", "known_errors": "These ideal interfaces miss our marks against measured ones, which are rough, oxidised and full of defects. Our 52 barriers with HSE06's edges are a mean of 0.6 eV (28%) off, counting three that we couldn't calculate as wholly wrong, and their changes between electrodes 0.47 eV (94%), with 71% of signs right. In GaN the Fermi level always came out too near the valence band, by up to 1.2 eV. In our own tests, HSE06 in the whole stack differed from its edges alone by a mean of 0.15 eV, and by up to 0.7 (25%). An electrode twice as thick moved two stacks' barriers by up to 0.07 eV (3%), and Quantum ESPRESSO matched VASP's PBEsol barriers to a mean of 0.01 eV (under 1%). The barriers' changes on switching also miss our mark. Eight are a mean of 0.7 eV (130%) from measured ones, which is worse than guessing no change. SrRuO₃'s screening length on BaTiO₃ is 2.1 and 3.4 times two measured ones. An electrode twice as thick moved two stacks' changes by 0.05 eV (14 and 10%). The four built-in voltages that we checked against measurements were a mean of 1.3 V (about 190%) off, and two had the wrong sign. These energies have no measured values to be checked against. Faces of nearly the same energy can have very different barriers, and the search can miss a lower one. Between HfO₂, Hf₀.₅Zr₀.₅O₂ and ZrO₂ on one electrode, beyond the usual shift between those films, 30% of the barriers differed by over 0.25 eV (14% of their mean), and the worst by 2.5 eV, which can reverse the change on switching. So such a difference may come from the face that was found, and not from the film or electrode.", "numerical_checks": {"polarised_upwards": "The relaxation took 6 DFT points, and left a largest force of 0.017 eV/Å. A single point with spin ended with no moment over 0.05 µB. A finer k-mesh moves PBEsol's barriers by up to 0.000 eV (0.0% of its gap), and the voltage across the film from 0.266 to 0.266 V (by 0%).", "polarised_downwards": "The relaxation took 4 DFT points, and left a largest force of 0.029 eV/Å. A single point with spin ended with no moment over 0.05 µB. A finer k-mesh moves PBEsol's barriers by up to 0.001 eV (0.0% of its gap), and the voltage across the film from 0.519 to 0.520 V (by 0%)."}, "the_film's_bulk": {"lattice": "stress-free", "atoms_in_its_cell": 12, "that_cell's_r²SCAN+rVV10_edges_A": [5.245, 5.035, 5.057], "angles_deg": [90.0, 90.0, 90.0], "gaps_eV": {"r²SCAN+rVV10": 4.59, "PBEsol": 4.03, "LDA": 3.97, "RPBE": 4.14, "TASK": 5.33, "HSE06": 5.75}, "the_polar_phase's_r²SCAN+rVV10_polarisation_across_the_film_uC_per_cm2": 31.9, "its_PBEsol_optical_permittivity": 5.31}, "the_electrodes": {"crystal": "hcp Ru", "face": "Ru(0001)", "r²SCAN+rVV10_bulk_a_b_c_A": [2.699, 2.699, 4.255], "principal_strains_to_fit_the_film_percent": [2.6, -0.1], "atomic_planes": 6, "atoms_in_its_first_plane": {"Ru": 7}}, "on_switching": {"about": "Each polarity has its own lowest interfaces, so these include any change in their bonding or registry, which a real electrode may not follow. The effective screening length is ε₀ times the barrier's change over the displacement field's, and is negative where that bonding outweighs the imperfect screening.", "the_bottom_electrode": {"electron_barrier_with_the_polarisation_pointing_away_less_towards_it_eV": {"r²SCAN+rVV10": -0.23, "PBEsol": -0.2, "LDA": -0.2, "RPBE": -0.2, "the_methods_agree_in_sign": "yes", "PBEsol_on_a_finer_k-mesh": -0.2}, "r²SCAN+rVV10_effective_screening_length_A": -0.033}, "the_top_electrode": {"electron_barrier_with_the_polarisation_pointing_away_less_towards_it_eV": {"r²SCAN+rVV10": 0.48, "PBEsol": 0.45, "LDA": 0.46, "RPBE": 0.44, "the_methods_agree_in_sign": "yes", "PBEsol_on_a_finer_k-mesh": 0.45}, "r²SCAN+rVV10_effective_screening_length_A": 0.069}, "built-in_voltage_as_the_top's_electron_barrier_less_the_bottom's_interpolated_to_no_displacement_field_V": {"r²SCAN+rVV10": 0.44, "PBEsol": 0.42, "LDA": 0.4, "RPBE": 0.43, "the_methods_agree_in_sign": "yes"}, "mean_of_the_two_electron_barriers_upwards_less_downwards_eV": {"r²SCAN+rVV10": -0.35, "PBEsol": -0.32, "LDA": -0.33, "RPBE": -0.32, "the_methods_agree_in_sign": "yes"}, "energy_polarised_upwards_less_downwards_J_per_m2": {"r²SCAN+rVV10": -0.18, "PBEsol": -0.14, "LDA": -0.16, "RPBE": -0.14, "the_methods_agree_in_sign": "yes", "PBEsol_on_a_finer_k-mesh": -0.13}, "r²SCAN+rVV10_voltage_on_the_top_electrode_that_would_make_both_equally_stable_to_first_order_V": 0.29}, "what_the_change_does": {"about": "These are against the same capacitor with no change. The changed face was searched afresh, so they include any change in its reconstruction or registry, which can outweigh a small change's own effect.", "without_the_change": "It stays polar, with 109% of the bulk's polarisation across its middle.", "polarised_upwards": {"outcome": "It stays polar, with 112% of the bulk's polarisation across its middle.", "shift_of_the_top's_electron_barrier_eV": {"r²SCAN+rVV10": 0.03, "PBEsol": 0.03, "LDA": 0.02, "RPBE": 0.05, "the_methods_agree_in_sign": "too close to tell"}}, "polarised_downwards": {"outcome": "It stays polar, with 84% of the bulk's polarisation across its middle.", "shift_of_the_top's_electron_barrier_eV": {"r²SCAN+rVV10": 0.72, "PBEsol": 0.67, "LDA": 0.66, "RPBE": 0.68, "the_methods_agree_in_sign": "yes"}}}, "polarised_upwards": {"outcome": "It stays polar, with 112% of the bulk's polarisation across its middle.", "between_the_outermost_cation_planes_A": 14.81, "barriers_at_the_bottom_and_top_eV": {"HSE06's edges on r²SCAN+rVV10's line-up": {"for_electrons": [2.19, 2.48], "for_holes": [3.49, 3.21]}, "r²SCAN+rVV10": {"for_electrons": [1.77, 2.05], "for_holes": [2.76, 2.47]}, "PBEsol": {"for_electrons": [1.51, 1.78], "for_holes": [2.45, 2.18]}, "LDA": {"for_electrons": [1.45, 1.7], "for_holes": [2.45, 2.2]}, "RPBE": {"for_electrons": [1.58, 1.86], "for_holes": [2.49, 2.21]}, "PBEsol_on_a_finer_k-mesh": {"for_electrons": [1.51, 1.78], "for_holes": [2.45, 2.18]}}, "upward_field_in_the_film_MV_per_cm": {"r²SCAN+rVV10": 1.9, "PBEsol": 1.8, "LDA": 1.7, "RPBE": 1.9}, "r²SCAN+rVV10_in_the_middle": {"upward_polarisation_of_its_structure_at_no_field_uC_per_cm2": 35.8, "upward_displacement_field_uC_per_cm2": 36.7, "strain_across_the_film_percent": 0.2}, "r²SCAN+rVV10_cation_planes_from_the_bottom": {"height_A": [0.0, 2.97, 5.92, 8.87, 11.84, 14.81], "cations'_offset_above_their_layer's_anions_A": [0.16, 0.18, 0.18, 0.17, 0.19, null], "that_offset_in_the_bulk_A": [0.17, 0.17, 0.17, 0.17, 0.17, 0.17], "states_at_the_Fermi_level_per_eV_and_cation": [0.088, 0.0052, 0.00025, 0.00017, 0.0029, 0.095], "cations'_mean_Bader_charge_e": [2.57, 2.67, 2.67, 2.67, 2.67, 2.1]}, "r²SCAN+rVV10_interfaces": {"bottom": {"outermost_cations_to_the_electrode's_first_plane_A": 2.89, "that_plane's_buckling_A": 0.15, "outermost_non-metals'_heights_beyond_those_cations_A": {"O": [0.72, 0.79, 0.83, 0.98]}, "contacts_from_the_film_to_the_electrode": [{"pair": "O–Ru", "per_nm2": 11.0, "shortest_and_mean_A": [1.98, 2.18]}, {"pair": "Zr–Ru", "per_nm2": 17.7, "shortest_and_mean_A": [2.96, 3.44]}, {"pair": "Hf–Ru", "per_nm2": 15.5, "shortest_and_mean_A": [3.0, 3.43]}], "Bader_charge_of_the_electrode's_nearer_half_e_per_nm2": 1.34, "outermost_non-metals'_mean_Bader_charges_e": {"O": -1.24}, "search": "Of 192 structures relaxed on PET-MAD, no other was distinct and low enough to try in DFT."}, "top": {"outermost_cations_to_the_electrode's_first_plane_A": 2.89, "that_plane's_buckling_A": 0.09, "outermost_non-metals'_heights_beyond_those_cations_A": {"O": [0.78, 1.08]}, "contacts_from_the_film_to_the_electrode": [{"pair": "O–Ru", "per_nm2": 6.6, "shortest_and_mean_A": [2.06, 2.17]}, {"pair": "Y–Ru", "per_nm2": 30.9, "shortest_and_mean_A": [3.0, 3.44]}], "the_film_is_reconstructed_here": "Its atoms under the outermost cations lie up to 0.6 Å from the bulk's sites.", "Bader_charge_of_the_electrode's_nearer_half_e_per_nm2": -1.55, "outermost_non-metals'_mean_Bader_charges_e": {"O": -1.3}, "search": "PET-MAD relaxed 192 structures, and DFT tried 4. In J/m² over the chosen one they had 0.00, 0.05, 0.06, 0.12 in r²SCAN+rVV10, roughly, and 0.00, 0.06, 0.07, 0.08 on PET-MAD."}}, "r²SCAN+rVV10_structure": {"formula": "O46Hf10Zr10Y4Ru42", "cell_A": [[-3.486, 6.227, 0.0], [-7.27, 0.0, 0.0], [-1.747, 1.653, 31.005]], "only_these_atoms_are_printed": "those from 0.7 Å inside the outermost cations' planes to 3.7 Å outside", "atoms_x_y_z_A": "Ru -5.80 2.95 -2.95; Ru -7.84 4.71 -2.94; Ru -3.78 1.15 -2.92; Ru -6.31 0.38 -2.90; Ru -1.17 2.01 -2.88; Ru -3.26 3.83 -2.83; Ru -5.31 5.59 -2.80; O -7.82 4.46 -0.98; O -1.08 1.63 -0.83; O -5.65 1.07 -0.79; O -3.29 4.19 -0.72; O -5.46 5.35 -0.43; Hf -3.53 6.19 -0.10; Zr -5.19 3.19 -0.07; Zr -7.34 6.21 -0.03; Hf -8.95 3.24 0.20; O -3.52 2.01 0.53; Y -2.97 4.58 14.71; Y -6.75 4.29 14.81; Y -1.32 1.34 14.86; Y -4.98 1.35 14.87; O -8.63 3.40 15.59; O -6.83 0.29 15.90; Ru -8.63 3.43 17.66; Ru -4.02 2.54 17.67; Ru -6.57 1.59 17.68; Ru -5.95 4.34 17.71; Ru -3.43 5.30 17.71; Ru -7.97 6.13 17.73; Ru -2.05 0.73 17.75"}}, "polarised_downwards": {"outcome": "It stays polar, with 84% of the bulk's polarisation across its middle.", "between_the_outermost_cation_planes_A": 14.81, "barriers_at_the_bottom_and_top_eV": {"HSE06's edges on r²SCAN+rVV10's line-up": {"for_electrons": [2.42, 2.96], "for_holes": [3.32, 2.78]}, "r²SCAN+rVV10": {"for_electrons": [2.0, 2.54], "for_holes": [2.58, 2.04]}, "PBEsol": {"for_electrons": [1.71, 2.23], "for_holes": [2.3, 1.78]}, "LDA": {"for_electrons": [1.65, 2.16], "for_holes": [2.3, 1.8]}, "RPBE": {"for_electrons": [1.78, 2.3], "for_holes": [2.34, 1.82]}, "PBEsol_on_a_finer_k-mesh": {"for_electrons": [1.71, 2.23], "for_holes": [2.3, 1.78]}}, "upward_field_in_the_film_MV_per_cm": {"r²SCAN+rVV10": 3.6, "PBEsol": 3.5, "LDA": 3.4, "RPBE": 3.6}, "r²SCAN+rVV10_in_the_middle": {"upward_polarisation_of_its_structure_at_no_field_uC_per_cm2": -26.8, "upward_displacement_field_uC_per_cm2": -25.1, "strain_across_the_film_percent": 0.0}, "r²SCAN+rVV10_cation_planes_from_the_bottom": {"height_A": [0.0, 2.93, 5.89, 8.84, 11.79, 14.81], "cations'_offset_above_their_layer's_anions_A": [-0.2, -0.15, -0.15, -0.15, -0.14, null], "that_offset_in_the_bulk_A": [-0.17, -0.17, -0.17, -0.17, -0.17, -0.17], "states_at_the_Fermi_level_per_eV_and_cation": [0.11, 0.0056, 0.00029, 9.8e-05, 0.002, 0.067], "nearest_phase_of_each_layer": ["polar downwards, but distorted", "polar downwards", "polar downwards", "polar downwards", "polar downwards", null], "cations'_mean_Bader_charge_e": [2.53, 2.67, 2.67, 2.67, 2.67, 2.12]}, "r²SCAN+rVV10_interfaces": {"bottom": {"outermost_cations_to_the_electrode's_first_plane_A": 2.83, "that_plane's_buckling_A": 0.16, "outermost_non-metals'_heights_beyond_those_cations_A": {"O": [-0.23, 0.67, 0.78, 0.82]}, "contacts_from_the_film_to_the_electrode": [{"pair": "O–Ru", "per_nm2": 6.6, "shortest_and_mean_A": [2.05, 2.09]}, {"pair": "Zr–Ru", "per_nm2": 17.7, "shortest_and_mean_A": [2.98, 3.42]}, {"pair": "Hf–Ru", "per_nm2": 13.3, "shortest_and_mean_A": [3.02, 3.32]}], "Bader_charge_of_the_electrode's_nearer_half_e_per_nm2": -0.59, "outermost_non-metals'_mean_Bader_charges_e": {"O": -1.27}, "search": "PET-MAD relaxed 192 structures, and DFT tried 4. In J/m² over the chosen one they had 0.00, 0.05, 0.06, 0.30 in r²SCAN+rVV10, roughly, and 0.00, 0.02, 0.09, 0.31 on PET-MAD."}, "top": {"outermost_cations_to_the_electrode's_first_plane_A": 2.92, "that_plane's_buckling_A": 0.24, "outermost_non-metals'_heights_beyond_those_cations_A": {"O": [1.12, 1.36]}, "contacts_from_the_film_to_the_electrode": [{"pair": "O–Ru", "per_nm2": 13.3, "shortest_and_mean_A": [2.12, 2.22]}, {"pair": "Y–Ru", "per_nm2": 35.3, "shortest_and_mean_A": [3.02, 3.52]}], "the_film_is_reconstructed_here": "Its atoms under the outermost cations lie up to 0.5 Å from the bulk's sites.", "Bader_charge_of_the_electrode's_nearer_half_e_per_nm2": 0.38, "outermost_non-metals'_mean_Bader_charges_e": {"O": -1.24}, "search": "PET-MAD relaxed 192 structures, and DFT tried 4. In J/m² over the chosen one they had 0.00, 0.06, 0.15, 0.15 in r²SCAN+rVV10, roughly, and 0.00, 0.03, 0.13, 0.16 on PET-MAD."}}, "r²SCAN+rVV10_structure": {"formula": "O46Y4Hf10Zr10Ru42", "cell_A": [[-3.486, 6.227, 0.0], [-7.27, 0.0, 0.0], [-0.424, 1.026, 30.987]], "only_these_atoms_are_printed": "those from 0.7 Å inside the outermost cations' planes to 3.7 Å outside", "atoms_x_y_z_A": "Ru -8.18 2.22 -2.89; Ru -6.10 0.46 -2.87; Ru -2.89 3.97 -2.85; Ru -5.50 3.06 -2.84; Ru -3.45 1.36 -2.83; Ru -7.62 4.90 -2.80; Ru -4.83 5.87 -2.74; O -5.72 2.86 -0.82; O -7.80 4.60 -0.78; O -4.23 6.11 -0.67; Hf -5.88 4.88 -0.08; Zr -9.69 4.95 -0.06; Zr -7.53 1.97 0.00; Hf -4.04 1.99 0.15; O -2.14 2.73 0.23; O -5.74 0.74 0.55; O -7.39 4.14 14.19; Y -1.82 2.94 14.68; Y -7.10 6.13 14.83; Y -5.60 3.02 14.84; Y -3.60 6.02 14.89; O -5.39 0.93 15.43; O -5.38 5.02 15.93; O -7.85 1.77 16.17; Ru -4.97 1.15 17.61; Ru -4.38 3.95 17.68; Ru -2.30 2.10 17.71; Ru -9.07 4.75 17.72; Ru -6.36 5.61 17.74; Ru -7.08 2.93 17.77; Ru -0.29 0.38 17.85"}}, "run_times": ["r²SCAN+rVV10 relaxation of the film's bulk crystal in VASP (12 atoms): 830 s on 32 vCPUs (AMD EPYC).", "r²SCAN+rVV10, PBEsol, LDA, RPBE, TASK band edges of the film's bulk crystal in VASP (12 atoms): 117 s on 32 vCPUs (AMD EPYC).", "HSE06 band edges of the film's bulk crystal in VASP (12 atoms): 3,415 s on 32 vCPUs (AMD EPYC).", "r²SCAN+rVV10 Berry phases and PBEsol optical permittivity of the film's bulk crystal in VASP (12 atoms): 938 s on 32 vCPUs (AMD EPYC).", "r²SCAN+rVV10 relaxation of an electrode's bulk crystal in VASP (2 atoms): 217 s on 16 vCPUs (AMD EPYC).", "search for an interface's structure with the learned potential PET-MAD, 4 runs (76 to 78 atoms): 344 to 415 s each on 32 vCPUs (AMD EPYC, Intel Xeon).", "first relaxation of a capacitor with the learned potential PET-MAD, 15 runs (88 to 114 atoms): 11 to 27 s each on 8 vCPUs (AMD EPYC, Intel Xeon).", "r²SCAN+rVV10 relaxation of a capacitor in VASP, with steps from PET-MAD, 15 runs (88 to 114 atoms): 1,007 to 2,814 s each on 32 vCPUs (AMD EPYC, Intel Xeon).", "r²SCAN+rVV10 single point of a capacitor in VASP, with Bader charges by critic2, 3 runs (112 to 114 atoms): 701 to 1,202 s each on 32 vCPUs (AMD EPYC, Intel Xeon).", "PBEsol, LDA, RPBE single points of a capacitor in VASP, 3 runs (112 to 114 atoms): 815 to 1,024 s each on 32 vCPUs (AMD EPYC, Intel Xeon).", "PBEsol single point of a capacitor in VASP, 3 runs (112 to 114 atoms): 671 to 1,480 s each on 32 vCPUs (AMD EPYC, Intel Xeon).", "r²SCAN+rVV10 single point of a capacitor with spin in VASP, 3 runs (112 to 114 atoms): 1,820 to 3,358 s each on 32 vCPUs (AMD EPYC, Intel Xeon).", "single points of a capacitor in VASP, with no result, 2 runs: 1,151 to 1,404 s each on 32 vCPUs (AMD EPYC).", "r²SCAN+rVV10 band edges and Berry phase of a crystal that repeats the film's middle in VASP, 3 runs (12 atoms): 73 to 107 s each on 32 vCPUs (AMD EPYC).", "TASK single point of a capacitor in VASP (114 atoms): 727 s on 32 vCPUs (Intel Xeon)."]}